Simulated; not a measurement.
{"material": "RhSe2", "space_group": "Pa-3 (205)", "method": "Plane-wave PAW DFT in our DFT code, on a perfect, fully ordered crystal, which may really be disordered, or stable only at another pressure or temperature. The main method, r²SCAN, relaxed it at 0 K within its space group, and searched its primitive cell for a lower electronic or magnetic state. Its Fermi surface is in r²SCAN, PBEsol, LAK (the meta-GGA of Lebeda, Aschebrock and Kümmel), HSE06 and r²SCAN with spin–orbit coupling, all from that structure and any moments, with no further search. Spin–orbit coupling is left out unless it's named. The interpolated bands were cut into sheets at a row of energies, for a thermal mean at 295 K, and Chambers's formula was summed over the electrons' semiclassical orbits on them, without magnetic breakdown. Except in any section on phonons, the scattering isn't calculated. Every state is assumed to have either the same mean free path λ or the same relaxation time, whose size then cancels from the weak-field Hall coefficient. In r²SCAN, PBEsol, LAK, HSE06 and r²SCAN with spin–orbit coupling the sheets are the program's coarser ones, since the run with the usual ones failed. The Hall tensors for assumed scattering in r²SCAN, PBEsol, LAK, HSE06 and r²SCAN with spin–orbit coupling, at 295 K, and any bands' parts of them, come instead from further runs, in which our own code summed the weak-field limit of Chambers's formula over the sheets' triangles, with no orbits. Those sheets were cut at the usual accuracy, though in r²SCAN, PBEsol and LAK without the program's optional refinement.", "definitions": "The Hall tensor R is that of E = (R B) × J, and is negative for electrons. Its mean is a third of its trace. The Hall density is 1/|eR|, from that mean, and counts the carriers only for a single round pocket. ρλ is the resistivity times an equal path, and its mean is that of the mean conductivity. The Hall mobility is the size of the mean R over the mean resistivity, so in an anisotropic metal it mixes directions. It's left out where the anisotropy is extreme, or puts it above the mobility for every choice of axes. The ballistic conductance is per area of the named plane. x lies along a, y in the plane of a and b, and z at right angles to both.", "tests": "Our tests, as shares of a Hall tensor's largest component (or of 0.5e-10 m³/C, if that is more), for assumed scattering: in the main method, finer meshes and sheets moved about 4,000 metals' tensors at 0 K by a median 0.3%, about one in 100 by over 10%, and the worst by 56%. Our own sum over the triangles stands in for the orbits where the usual sheets failed, where ρλ differs over tenfold between directions, or where the tensors at 0 and 295 K lie very far apart. In PBEsol, VASP with BoltzTraP2 repeated 131 cells of up to 8 atoms within a median 2.5% for equal paths and 5% for equal times, though a tenth were over about 20% off, and the worst 73%. The finer settings moved the mean transverse magnetoresistance at 100 T nm by a median 0.3% of itself and up to 20%, where it's over 0.001%. HSE06's k-mesh is twice as coarse as the others', and neither it nor the phonons' meshes were tested.", "lab_check": "Our Hall coefficients missed their lab check, which was fixed beforehand for equal paths. In 15 nonmagnetic compounds at room temperature, two of them silicides and none an aluminide, the main method's differed from the measured ones by a median 59%, with one sign wrong, and 5 of 14 elements' signs were wrong too. For equal times the compounds' differed by 57%, with no sign wrong. With the phonons' own scattering they differed by 39%, with no sign wrong, in the 14 that gave a value. Most of the measurements are of films or were read off figures, and three doubtful ones were left out. Other studies of three of our worst misses, which we looked for only afterwards, differ from those used by up to tenfold and lie nearer to ours, so these figures may overstate our errors up to twofold.", "series": ["The Rh–Se system: Hall coefficients"], "doubts": ["Some of these results are doubtful; see the notes after them."], "with_the_phonons'_scattering": "Its phonons weren't calculated, so its stability is unchecked too.", "Hall_coefficient_at_295_K_for_assumed_scattering_1e-10_m3_C": {"r²SCAN": {"equal_mean_free_paths": -2.24, "equal_relaxation_times": -2.3}, "PBEsol": {"equal_mean_free_paths": -2.09, "equal_relaxation_times": -2.23}, "LAK": {"equal_mean_free_paths": -2.29, "equal_relaxation_times": -2.54}, "HSE06": {"equal_mean_free_paths": -2.2, "equal_relaxation_times": -2.71}, "r²SCAN with spin–orbit coupling": {"equal_mean_free_paths": -2.1, "equal_relaxation_times": -2.3}}, "its_mean_for_equal_paths": {"sign": "All 5 methods with a value have it negative, though they share that assumption.", "range_across_methods_1e-10_m3_C": 0.2, "as_percent_of_their_mean_size": 9.2}, "from_that_mean": {"r²SCAN": {"sign": "as of electrons", "Hall_density_1e22_per_cm3": 2.79, "Hall_density_per_atom": 0.515, "Hall_mobility_for_each_nm_of_path_cm2_V_s": 1.85}, "PBEsol": {"sign": "as of electrons", "Hall_density_1e22_per_cm3": 2.98, "Hall_density_per_atom": 0.55, "Hall_mobility_for_each_nm_of_path_cm2_V_s": 1.7}, "LAK": {"sign": "as of electrons", "Hall_density_1e22_per_cm3": 2.72, "Hall_density_per_atom": 0.502, "Hall_mobility_for_each_nm_of_path_cm2_V_s": 1.92}, "HSE06": {"sign": "as of electrons", "Hall_density_1e22_per_cm3": 2.84, "Hall_density_per_atom": 0.524, "Hall_mobility_for_each_nm_of_path_cm2_V_s": 1.83}, "r²SCAN with spin–orbit coupling": {"sign": "as of electrons", "Hall_density_1e22_per_cm3": 2.97, "Hall_density_per_atom": 0.549, "Hall_mobility_for_each_nm_of_path_cm2_V_s": 1.71}}, "by_band_in_r²SCAN_for_equal_paths": {"about": "The bands near the Fermi level, upwards in energy, but for those with next to no part. Two that a screw axis sticks together on a face of the zone count as one.", "bands": [{"percent_of_the_conductivity": 61.5, "part_of_the_mean_Hall_coefficient_1e-10_m3_C": 0.995}, {"percent_of_the_conductivity": 38.5, "part_of_the_mean_Hall_coefficient_1e-10_m3_C": -3.23}]}, "magnetoresistance": {"about": "The rise of the resistivity in a field, in % and to no finer than 0.001, for equal paths. It depends only on the field times the path. A mean is over fields and currents along x, y and z. These values have no lab check.", "transverse_mean": {"r²SCAN": {"100 T nm": 2.0, "1000 T nm": 35.0}, "PBEsol": {"100 T nm": 2.0, "1000 T nm": 36.0}, "LAK": {"100 T nm": 1.9, "1000 T nm": 35.0}, "HSE06": {"100 T nm": 2.2, "1000 T nm": 38.0}, "r²SCAN with spin–orbit coupling": {"100 T nm": 2.7, "1000 T nm": 47.0}}, "longitudinal_mean": {"r²SCAN": {"100 T nm": 1.0, "1000 T nm": 20.0}, "PBEsol": {"100 T nm": 1.0, "1000 T nm": 20.0}, "LAK": {"100 T nm": 0.95, "1000 T nm": 19.0}, "HSE06": {"100 T nm": 1.0, "1000 T nm": 20.0}, "r²SCAN with spin–orbit coupling": {"100 T nm": 0.9, "1000 T nm": 15.0}}}, "Fermi_surface": {"r²SCAN": {"rho_lambda_1e-16_ohm_m2": 12.1, "mean_speed_1e5_m_s": 4.16, "ballistic_conductance_1e15_S_m2": {"(001)": 0.601, "(110)": 0.621, "(111)": 0.624}}, "PBEsol": {"rho_lambda_1e-16_ohm_m2": 12.3, "mean_speed_1e5_m_s": 4.17, "ballistic_conductance_1e15_S_m2": {"(001)": 0.592, "(110)": 0.611, "(111)": 0.614}}, "LAK": {"rho_lambda_1e-16_ohm_m2": 11.9, "mean_speed_1e5_m_s": 4.02, "ballistic_conductance_1e15_S_m2": {"(001)": 0.609, "(110)": 0.629, "(111)": 0.632}}, "HSE06": {"rho_lambda_1e-16_ohm_m2": 12.0, "mean_speed_1e5_m_s": 4.49, "ballistic_conductance_1e15_S_m2": {"(001)": 0.606, "(110)": 0.625, "(111)": 0.627}}, "r²SCAN with spin–orbit coupling": {"rho_lambda_1e-16_ohm_m2": 12.3, "mean_speed_1e5_m_s": 4.06, "ballistic_conductance_1e15_S_m2": {"(001)": 0.589, "(110)": 0.612, "(111)": 0.613}}}, "at_0_K": {"Hall_coefficient_1e-10_m3_C": {"r²SCAN": {"equal_mean_free_paths": -2.25, "equal_relaxation_times": -2.26}}, "largest_change_of_a_component_with_finer_meshes_and_sheets_in_r²SCAN": {"equal_mean_free_paths": {"1e-10_m3_C": 0.007, "percent_of_the_largest_component": 0.3}, "equal_relaxation_times": {"1e-10_m3_C": 0.009, "percent_of_the_largest_component": 0.4}}}, "copper_calculated_likewise": {"Hall_coefficient_at_295_K_1e-10_m3_C": {"with_the_phonons'_scattering": {"r²SCAN": -0.399, "PBEsol": -0.389, "RPBE": -0.477}, "equal_mean_free_paths": {"r²SCAN": -0.357, "PBEsol": -0.358, "LAK": -0.35, "HSE06": -0.375}, "equal_relaxation_times": {"r²SCAN": -0.452, "PBEsol": -0.453, "LAK": -0.444, "HSE06": -0.472}}, "transverse_magnetoresistance_at_100_T_nm_percent": {"r²SCAN": 0.027, "PBEsol": 0.027, "LAK": 0.027, "HSE06": 0.028}}, "structure_in_r²SCAN": {"conventional_cell": {"lengths_A": [6.0501, 6.0501, 6.0501], "angles_deg": [90.0, 90.0, 90.0]}, "primitive_vectors_A": [[6.0501, 0.0, 0.0], [0.0, 6.0501, 0.0], [0.0, 0.0, 6.0501]], "fractional_sites": [["Rh", 0.0, 0.0, 0.0], ["Rh", 0.5, 0.0, 0.5], ["Rh", 0.0, 0.5, 0.5], ["Rh", 0.5, 0.5, 0.0], ["Se", 0.3776, 0.3776, 0.3776], ["Se", 0.1224, 0.6224, 0.8776], ["Se", 0.6224, 0.8776, 0.1224], ["Se", 0.8776, 0.1224, 0.6224], ["Se", 0.6224, 0.6224, 0.6224], ["Se", 0.8776, 0.3776, 0.1224], ["Se", 0.3776, 0.1224, 0.8776], ["Se", 0.1224, 0.8776, 0.3776]]}, "notes_on_the_results": {"doubts": ["In HSE06 the program warned of a possible lower state, with a gap or unpaired spins, though true metals can get that warning too. None was searched for."]}, "run_times": ["r²SCAN relaxation of the crystal, with a search for lower electronic states, in our DFT code (12 atoms): 95 s on 32 vCPUs (AMD EPYC 9755).", "r²SCAN Fermi sheets at 295 K, with their orbits in a magnetic field, in our DFT code, in which at least one calculation stopped for want of memory: 53 s on 16 vCPUs (AMD EPYC 9755).", "r²SCAN Fermi sheets at 295 K, with their orbits in a magnetic field, in our DFT code (12 atoms): 96 s on 16 vCPUs (AMD EPYC 9755).", "r²SCAN Fermi sheets at 0 K, with their orbits in a magnetic field, in our DFT code, 2 runs (12 atoms): 63 to 65 s each on 16 vCPUs (AMD EPYC, AMD EPYC 9755).", "PBEsol Fermi sheets at 295 K, with their orbits in a magnetic field, in our DFT code, in which at least one calculation stopped for want of memory: 103 s on 16 vCPUs (Intel Xeon).", "PBEsol Fermi sheets at 295 K, with their orbits in a magnetic field, in our DFT code (12 atoms): 38 s on 16 vCPUs (AMD EPYC).", "LAK Fermi sheets at 295 K, with their orbits in a magnetic field, in our DFT code, in which at least one calculation stopped for want of memory: 126 s on 16 vCPUs (Intel Xeon).", "LAK Fermi sheets at 295 K, with their orbits in a magnetic field, in our DFT code (12 atoms): 64 s on 16 vCPUs (Intel Xeon).", "HSE06 Fermi sheets at 295 K, with their orbits in a magnetic field, in our DFT code, in which at least one calculation stopped for want of memory: 111 s on 16 vCPUs (Intel Xeon).", "HSE06 Fermi sheets at 295 K, with their orbits in a magnetic field, in our DFT code (12 atoms): 109 s on 16 vCPUs (AMD EPYC).", "r²SCAN with spin–orbit coupling Fermi sheets at 295 K, with their orbits in a magnetic field, in our DFT code, in which at least one calculation stopped for want of memory: 208 s on 16 vCPUs (Intel Xeon).", "r²SCAN with spin–orbit coupling Fermi sheets at 295 K, with their orbits in a magnetic field, in our DFT code (12 atoms): 102 s on 16 vCPUs (AMD EPYC 9755).", "r²SCAN Fermi sheets at 295 K, for the sum over their triangles, in our DFT code (12 atoms): 65 s on 16 vCPUs (AMD EPYC).", "PBEsol Fermi sheets at 295 K, for the sum over their triangles, in our DFT code (12 atoms): 52 s on 16 vCPUs (AMD EPYC).", "LAK Fermi sheets at 295 K, for the sum over their triangles, in our DFT code (12 atoms): 25 s on 16 vCPUs (AMD EPYC).", "HSE06 Fermi sheets at 295 K, for the sum over their triangles, in our DFT code, 2 runs (12 atoms): 104 to 678 s each on 16 vCPUs (AMD EPYC, Intel Xeon).", "r²SCAN with spin–orbit coupling Fermi sheets at 295 K, for the sum over their triangles, in our DFT code, 2 runs (12 atoms): 42 to 377 s each on 16 vCPUs (AMD EPYC)."]}